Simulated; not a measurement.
{"material": "amorphous SiO₂/largely crystalline HfO₂ with an oxide layer of 75% Sn and 25% Ag", "family": "dipole layers between amorphous silica and largely crystalline hafnia", "design": {"dopant": "Sn", "codopant": "Ag", "share": 25}, "added_cations_1e14_per_cm2": {"Ag": 1.81, "Sn": 5.44}, "method": "Learned potentials made this structure. NEP89 quenched the two films, and PET-MAD relaxed them, and then, with every mass set to 25 u, melted the middle of the stack at 5000 K, held it at 3200 K for 4.5 ps, cooled it to 1400 K in 9 ps and then to 100 K, and relaxed it. r²SCAN at 500 eV (PAW, Γ point, dipole correction) then relaxed it for up to 12 steps, towards 0.12 eV/Å. Atoms tagged 0 stayed where the potentials put them, and those tagged 2 moved as one body. The undoped stacks' and crystalline oxides' values were calculated beforehand in the DFT code, with the same PAW files. A threshold shift is the vacuum step of a blank, which is the same stack with a layer of HfO₂, less this stack's.", "check_against_measurements": "This method missed its check: for six elements, differences between mean shifts were 0.32 V off, where 0.25 was allowed and predicting no change gives 0.44. That supports a large change's direction, and not its size. The other quantities are unchecked. No measured shift was compared for Ag. No measured shift was compared for Sn.", "limits": "There is no silicon channel, gate metal or fixed charge, and the layer was put at the interface by hand. The potentials have no explicit long-range electrostatics. PET-MAD's energies favour large dipoles more than r²SCAN's do, so it probably exaggerates differences between layers. The slab's free faces can set its gap. The melt's height is fixed by an assumed volume for each oxide, which the added thickness mostly repeats.", "note": "This is one small glass. Its step scatters from glass to glass by 0.6 to 1.2 V, depending on the layer, so only the mean of many is a prediction. A state's shares are as the DFT code divides it among the atoms, and another division would give other shares.", "zero_of_the_shifts": "The blank only adds HfO₂ to HfO₂, which should shift nothing, yet its vacuum step lies 0.26 ± 0.05 V from that of the stack with no layer, for an unknown cause. So the zero of these shifts is unsure by about that much, and those from the blank were mostly more negative than the measured ones. This layer's mean shift is negative from the blank and positive from the stack with no layer, so the calculation doesn't show which way it moves a threshold.", "threshold_shift_of_all_cells_V": {"mean": -0.268, "standard_error": 0.071, "cells": 116, "mean_from_the_stack_with_no_layer": 0.018}, "r2SCAN": {"vacuum_step_hafnia_less_silica_eV": -1.098, "slab_gap_eV": 1.701, "highest_filled_state_shares": {"O": 0.4, "Si": 0.0, "Hf": 0.01, "Sn": 0.02, "Ag": 0.57}, "lowest_empty_state_shares": {"O": 0.57, "Si": 0.02, "Hf": 0.03, "Sn": 0.32, "Ag": 0.05}, "threshold_shift_V": -0.901, "largest_force_left_eV_per_angstrom": 0.092, "dopants": {"Ag": {"effective_coordination_number": 4.23, "oxygen_bond_angstrom": 2.37, "share_of_its_oxygens_on_Si": 0.5, "share_of_its_oxygens_on_Hf": 0.3}, "Sn": {"effective_coordination_number": 4.44, "oxygen_bond_angstrom": 1.996, "share_of_its_oxygens_on_Si": 0.32, "share_of_its_oxygens_on_Hf": 0.5}}, "Si_O_Si_bridges": 44, "oxygens_on_one_Si": 8, "O_O_bonds": 0}, "HSE06_on_that_structure": {"vacuum_step_hafnia_less_silica_eV": -1.195, "slab_gap_eV": 2.895}, "structure_from_the_learned_potentials": {"cell_angstrom": [10.5, 10.5, 29.0], "elements": "O O O O Si O O Si O O O Si O O Si O O Si O O O O O O O O O O Si O Si O Si O O Si O Si O O O O Si O Si O O Si O O Si Si Si O O Si O O O O O Si Si O Si Si O Si Si Si O O O O O O O O O O O Hf Hf O Hf Hf O O O O O O O O O O O O O Hf O Hf O Hf O O O Hf O O O O Hf O O O O O Hf O Hf O Hf Hf Hf Hf Hf Hf Hf Hf O O O Hf Hf O O Hf O O O Hf O Hf O O Sn Ag Sn O Sn O Sn O O Sn O O O O Ag O O Sn O", "tags": "101111010100111100110011010010011000100010010101010101110000000101001001112111112221212111222121222222121211122211112212112111112122122222221112111111111111111111111", "positions_angstrom": [[0.938, 1.903, 9.888], [8.316, 8.392, 5.438], [8.812, 6.852, 16.068], [1.338, 0.119, 12.289], [4.821, 2.31, 11.717], [0.415, 3.12, 12.006], [6.318, 6.711, 5.26], [4.888, 9.66, 16.159], [1.421, 1.264, 5.514], [6.743, 0.48, 10.03], [6.534, 1.057, 5.939], [5.37, 5.598, 5.951], [4.635, 9.359, 10.356], [4.467, 5.1, 9.503], [8.624, 8.784, 11.469], [2.109, 1.817, 18.001], [9.181, 1.003, 5.58], [1.27, 0.757, 8.811], [7.874, 10.035, 12.198], [8.939, 1.555, 11.122], [0.269, 9.429, 5.714], [5.67, 9.144, 5.746], [8.002, 7.46, 12.15], [3.321, 7.422, 9.153], [2.613, 5.385, 7.555], [6.743, 5.396, 11.104], [7.86, 4.992, 8.116], [8.038, 2.604, 7.296], [5.146, 5.314, 10.956], [3.978, 0.631, 5.714], [2.709, 4.539, 6.17], [9.126, 5.963, 10.281], [3.744, 8.015, 10.609], [3.137, 3.019, 6.468], [5.168, 0.045, 8.012], [8.206, 8.943, 8.339], [1.302, 9.891, 9.681], [0.126, 0.5, 6.097], [1.202, 4.577, 5.578], [2.591, 0.856, 7.884], [3.677, 1.863, 12.777], [9.595, 8.329, 7.76], [6.825, 8.054, 6.021], [4.556, 6.813, 11.433], [2.78, 1.459, 6.383], [4.463, 1.544, 10.286], [8.992, 4.563, 5.776], [8.198, 5.906, 11.655], [10.44, 6.802, 5.786], [6.346, 1.833, 12.153], [10.389, 5.257, 6.259], [1.182, 9.424, 11.245], [3.793, 6.082, 8.395], [10.238, 8.754, 11.546], [9.451, 3.549, 9.7], [7.482, 0.909, 11.408], [3.939, 5.173, 5.283], [8.042, 10.459, 7.773], [7.034, 8.044, 7.65], [0.086, 0.824, 7.71], [4.993, 6.322, 7.352], [9.786, 8.22, 6.145], [7.77, 4.099, 6.766], [8.203, 8.802, 9.913], [9.235, 4.966, 8.985], [5.199, 0.222, 9.625], [6.305, 4.276, 6.108], [5.329, 0.082, 6.389], [10.158, 2.54, 10.693], [7.97, 1.132, 6.661], [10.423, 5.112, 7.893], [2.406, 8.361, 11.45], [1.979, 6.932, 19.752], [8.899, 1.976, 14.785], [5.743, 7.056, 23.686], [7.131, 3.495, 19.783], [4.586, 3.583, 20.095], [10.045, 2.144, 17.822], [7.07, 0.059, 19.863], [3.51, 0.082, 16.263], [8.505, 1.804, 21.924], [1.785, 8.801, 23.312], [4.372, 0.053, 22.213], [5.76, 2.602, 15.369], [9.619, 3.555, 22.213], [5.896, 5.212, 19.603], [5.783, 5.299, 21.73], [8.782, 5.104, 12.917], [7.544, 5.693, 18.659], [1.827, 0.052, 19.847], [8.184, 7.051, 23.738], [2.933, 0.052, 23.737], [3.256, 5.303, 21.925], [9.855, 3.507, 20.061], [0.492, 7.054, 23.684], [10.076, 8.795, 18.158], [5.743, 3.552, 23.688], [0.535, 8.801, 21.727], [2.933, 3.552, 23.74], [1.784, 5.302, 23.312], [8.184, 0.052, 23.737], [7.037, 8.801, 23.314], [1.406, 2.206, 14.754], [1.785, 1.8, 23.312], [5.067, 7.047, 19.979], [0.533, 5.303, 21.726], [1.494, 7.113, 15.369], [0.974, 8.614, 19.615], [2.1, 4.909, 17.766], [3.256, 1.804, 21.924], [8.507, 8.802, 21.923], [8.504, 5.303, 21.922], [8.952, 7.033, 17.997], [2.289, 8.928, 17.936], [10.003, 5.234, 18.074], [7.81, 4.031, 16.431], [8.184, 3.554, 23.74], [5.783, 1.794, 21.73], [3.287, 0.17, 18.433], [0.533, 1.793, 21.728], [3.33, 3.438, 18.453], [4.63, 1.811, 18.184], [7.036, 1.8, 23.314], [5.863, 8.881, 19.594], [10.419, 1.349, 15.898], [0.847, 5.325, 19.608], [0.687, 1.843, 19.585], [8.593, 3.694, 18.355], [4.37, 3.554, 22.216], [6.051, 1.791, 19.601], [2.933, 7.052, 23.738], [5.784, 8.8, 21.73], [9.794, 0.27, 20.01], [9.622, 0.053, 22.211], [7.036, 5.302, 23.315], [3.256, 8.802, 21.923], [0.493, 3.554, 23.682], [4.371, 7.054, 22.214], [5.743, 0.053, 23.686], [0.492, 0.053, 23.684], [0.798, 10.127, 15.515], [8.586, 10.273, 18.476], [4.192, 8.394, 15.384], [9.621, 7.053, 22.211], [3.614, 4.6, 15.329], [6.627, 5.612, 14.632], [8.699, 5.224, 14.947], [3.572, 2.172, 15.4], [2.172, 8.836, 15.935], [5.013, 4.674, 17.805], [1.704, 1.924, 12.87], [8.768, 0.116, 16.524], [5.632, 4.504, 15.893], [5.053, 9.389, 17.783], [4.725, 3.938, 11.716], [7.308, 1.446, 15.86], [9.921, 7.014, 20.046], [4.548, 10.489, 20.079], [0.063, 4.492, 15.268], [6.169, 10.308, 15.486], [5.664, 7.466, 13.827], [7.421, 1.744, 17.963], [7.54, 8.468, 18.553], [1.777, 5.25, 15.832], [1.929, 3.537, 19.915]]}, "structure_after_r2SCAN": {"cell_angstrom": [10.5, 10.5, 29.0], "elements": "O O O O Si O O Si O O O Si O O Si O O Si O O O O O O O O O O Si O Si O Si O O Si O Si O O O O Si O Si O O Si O O Si Si Si O O Si O O O O O Si Si O Si Si O Si Si Si O O O O O O O O O O O Hf Hf O Hf Hf O O O O O O O O O O O O O Hf O Hf O Hf O O O Hf O O O O Hf O O O O O Hf O Hf O Hf Hf Hf Hf Hf Hf Hf Hf O O O Hf Hf O O Hf O O O Hf O Hf O O Sn Ag Sn O Sn O Sn O O Sn O O O O Ag O O Sn O", "tags": "101111010100111100110011010010011000100010010101010101110000000101001001112111112221212111222121222222121211122211112212112111112122122222221112111111111111111111111", "positions_angstrom": [[0.95, 1.931, 9.855], [8.316, 8.392, 5.438], [8.915, 6.783, 15.82], [1.374, 0.146, 12.236], [4.877, 2.334, 11.682], [0.469, 3.134, 11.977], [6.318, 6.711, 5.26], [4.98, 9.528, 15.875], [1.421, 1.264, 5.514], [6.768, 0.465, 10.024], [6.534, 1.057, 5.939], [5.37, 5.598, 5.951], [4.63, 9.384, 10.354], [4.447, 5.085, 9.492], [8.644, 8.794, 11.469], [2.211, 1.673, 17.74], [9.181, 1.003, 5.58], [1.27, 0.757, 8.811], [7.89, 10.038, 12.198], [8.983, 1.528, 11.089], [0.269, 9.429, 5.714], [5.67, 9.144, 5.746], [8.02, 7.454, 12.131], [3.337, 7.437, 9.133], [2.613, 5.385, 7.555], [6.756, 5.442, 10.994], [7.86, 4.992, 8.116], [8.038, 2.604, 7.296], [5.16, 5.333, 10.92], [3.978, 0.631, 5.714], [2.709, 4.539, 6.17], [9.14, 6.035, 10.205], [3.753, 8.029, 10.591], [3.137, 3.019, 6.468], [5.168, 0.045, 8.012], [8.206, 8.943, 8.339], [1.295, 9.89, 9.668], [0.126, 0.5, 6.097], [1.202, 4.577, 5.578], [2.591, 0.856, 7.884], [3.721, 1.872, 12.717], [9.595, 8.329, 7.76], [6.825, 8.054, 6.021], [4.571, 6.824, 11.392], [2.78, 1.459, 6.383], [4.512, 1.582, 10.247], [8.992, 4.563, 5.776], [8.206, 5.923, 11.557], [10.44, 6.802, 5.786], [6.396, 1.855, 12.118], [10.389, 5.257, 6.259], [1.195, 9.425, 11.231], [3.793, 6.082, 8.395], [10.254, 8.762, 11.553], [9.433, 3.576, 9.741], [7.519, 0.909, 11.391], [3.939, 5.173, 5.283], [8.042, 10.459, 7.773], [7.034, 8.044, 7.65], [0.086, 0.824, 7.71], [4.993, 6.322, 7.352], [9.786, 8.22, 6.145], [7.77, 4.099, 6.766], [8.221, 8.812, 9.914], [9.235, 4.966, 8.985], [5.221, 0.232, 9.62], [6.305, 4.276, 6.108], [5.329, 0.082, 6.389], [10.18, 2.548, 10.691], [7.97, 1.132, 6.661], [10.423, 5.112, 7.893], [2.414, 8.359, 11.436], [2.083, 6.798, 19.46], [8.998, 1.804, 14.514], [5.868, 6.92, 23.4], [7.238, 3.366, 19.505], [4.701, 3.447, 19.805], [10.123, 1.94, 17.566], [7.18, -0.064, 19.584], [3.586, -0.073, 15.981], [8.631, 1.669, 21.637], [1.911, 8.666, 23.026], [4.497, -0.083, 21.927], [5.875, 2.504, 15.092], [9.745, 3.419, 21.927], [6.002, 5.082, 19.317], [5.909, 5.163, 21.444], [8.827, 5.033, 12.722], [7.654, 5.556, 18.383], [1.948, -0.088, 19.578], [8.31, 6.915, 23.452], [3.059, -0.084, 23.45], [3.382, 5.167, 21.638], [9.97, 3.37, 19.771], [0.618, 6.918, 23.398], [10.179, 8.676, 17.886], [5.868, 3.416, 23.402], [0.661, 8.665, 21.441], [3.059, 3.416, 23.454], [1.91, 5.166, 23.026], [8.31, -0.084, 23.45], [7.163, 8.665, 23.027], [1.474, 2.153, 14.699], [1.911, 1.664, 23.026], [5.19, 6.915, 19.696], [0.659, 5.167, 21.44], [1.618, 6.985, 15.084], [1.08, 8.487, 19.336], [2.212, 4.768, 17.464], [3.382, 1.668, 21.638], [8.633, 8.666, 21.637], [8.63, 5.167, 21.636], [9.058, 6.911, 17.749], [2.388, 8.789, 17.657], [10.114, 5.103, 17.79], [7.944, 3.909, 16.158], [8.31, 3.418, 23.454], [5.909, 1.658, 21.444], [3.392, 0.03, 18.157], [0.658, 1.658, 21.442], [3.433, 3.301, 18.172], [4.731, 1.673, 17.898], [7.162, 1.665, 23.028], [5.975, 8.75, 19.314], [10.474, 1.133, 15.662], [0.963, 5.188, 19.321], [0.802, 1.701, 19.315], [8.696, 3.569, 18.088], [4.496, 3.418, 21.93], [6.155, 1.664, 19.314], [3.059, 6.916, 23.452], [5.91, 8.664, 21.444], [9.916, 0.118, 19.744], [9.747, -0.083, 21.925], [7.162, 5.166, 23.028], [3.382, 8.666, 21.637], [0.619, 3.418, 23.396], [4.497, 6.918, 21.927], [5.869, -0.082, 23.4], [0.618, -0.083, 23.398], [0.898, 9.96, 15.21], [8.69, 10.142, 18.218], [4.311, 8.243, 15.122], [9.747, 6.917, 21.925], [3.723, 4.524, 14.997], [6.727, 5.565, 14.427], [8.796, 5.148, 14.735], [3.679, 2.108, 15.321], [2.286, 8.694, 15.659], [5.116, 4.543, 17.516], [1.763, 1.94, 12.812], [8.808, -0.068, 16.25], [5.716, 4.402, 15.598], [5.179, 9.276, 17.494], [4.785, 3.96, 11.702], [7.39, 1.316, 15.586], [10.038, 6.881, 19.759], [4.662, 10.352, 19.792], [0.167, 4.459, 14.913], [6.219, 10.219, 15.165], [5.915, 7.53, 13.613], [7.501, 1.623, 17.672], [7.646, 8.332, 18.299], [1.884, 5.118, 15.534], [2.044, 3.405, 19.634]]}, "run_times": ["melt and quench of 2 cells with the learned potential PET-MAD, 64 runs (165 atoms): 2,189 to 5,012 s each on 4 vCPUs (AMD EPYC, Intel Xeon).", "r²SCAN relaxation, 127 runs (165 atoms): 136 to 1,533 s each on 16 vCPUs (AMD EPYC, Intel Xeon).", "HSE06 single point, 4 runs (165 atoms): 758 to 1,166 s each on 16 vCPUs (Intel Xeon)."]}